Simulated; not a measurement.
{"formula": "Ca8SnGe2", "space_group": "C2/m", "property": "Mössbauer parameters", "of": {"nucleus": "119Sn"}, "method": {"name": "r²SCAN", "program": "dft", "known_error": "In our tests its isomer shifts missed 27 measured ones by 0.12 mm/s on average, and its splittings were typically a quarter off, and too large for tin(II)."}, "notes": ["The parameters are for atoms at rest. Velocities are for the γ ray of 23.87 keV. The splitting has the sign of eQVzz, for the excited level's tabulated quadrupole moment Q of −132 mb (Stone, IAEA, INDC(NDS)-0833, 2021).", "The hyperfine field rests on the calculated magnetic order, leaves out its orbital and dipolar parts, and isn't given as a value. At Sb in Pd₂MnSb it was 15% too large (Phys. Rev. C 13, OSTI 7362589).", "The isomer shift is against CaSnO₃ or SnO₂, from the density at the nucleus by a straight line that is fitted to the measured shifts of 27 sites. How well it ranks similar crystals hasn't been tested.", "Spin–orbit coupling is left out, which can move the gradients at and beside Sn. In our tests it moved some heavy elements' by next to nothing, and Bi's in Bi₂Se₃ by over half.", "The gradients are those of the magnetic state, whose order, uneven filling of the orbitals or slight distortion can give a site a gradient or an asymmetry that the structure's symmetry forbids.", "Where the asymmetry is near 1, the signs and Vzz's axis say little."], "caution": "The crystal's structure or ground state is in some doubt; see the notes after the results.", "structure": {"cell": {"a": 19.443, "b": 5.07, "c": 7.279, "beta": 104.13}, "sites": [["Ca", "4i", 0.0931, 0, 0.4542], ["Ca", "4i", 0.1684, 0, 0.9685], ["Ca", "4i", 0.2879, 0, 0.6733], ["Ca", "4i", 0.4613, 0, 0.2134], ["Sn", "2a", 0, 0, 0], ["Ge", "4i", 0.3095, 0, 0.2768]], "relaxed_in": "r²SCAN", "starting_structure": "a calculated one from the Alexandria database"}, "values": {"sites": {"Sn": {"isomer_shift_mm_per_s": 2.01, "quadrupole_splitting_mm_per_s": 1.13, "Vzz_1e21_V_per_m2": 11.9, "asymmetry": 0.99, "contact_hyperfine_field_T": null}}}, "ground_state": {"method": "r²SCAN", "program": "dft", "energy_above_hull_meV_per_atom": 115, "magnetic_order": "ferromagnetic", "kind_of_order_is_decided_in_this_method": false}, "notes_on_the_results": {"notes": ["At Sn the asymmetry is so near 1 that the quadrupole splitting and Vzz have no sign.", "At Sn the calculation gives a contact hyperfine field of +31.1 T, counted as positive along the crystal's net spin moment.", "By Löwdin's projections, Sn's valence shell holds 1.48 s and 3.60 p electrons, of which the p orbital along the axis of Vzz holds 1.27 electrons, and the two across it 1.17 each on average. These counts move charge from anions to cations, so they compare only between sites with like neighbours, and to about 0.03 electron. In our tests an imbalance of under 0.2 electron followed the gradient poorly. In a few test crystals an s electron was worth about +3.6 mm/s of shift, and a p electron −0.4.", "The remaining notes are on the crystal's structure and ground state.", "The magnetic order is undecided, since a rougher run with opposed spins, which are slight within the atomic spheres, ended near or below parallel spins and wasn't followed up. DFT often gives a metal weak moments that the real one lacks, so this one's may not be real."]}, "run_times": {"this_property": ["r²SCAN single point with electric field gradients, 2 runs (11 atoms, spin-polarised): 6.2 min (280 k-points) and 36 min (588 k-points) on 16 vCPUs.", "r²SCAN single point (11 atoms, 280 k-points, spin-polarised): 11 min on 16 vCPUs (Intel Xeon).", "Together these used 14 vCPU-hours."]}}